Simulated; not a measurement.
{"formula": "CeOs2Si2", "space_group": "I4/mmm", "property": "a calculation that gave no result", "of": {"calculation": "magnetocrystalline anisotropy", "settings": {"functional": "r2SCAN", "self-consistent": false}}, "method": {"name": "magnetocrystalline anisotropy, for the crystal as relaxed in r²SCAN", "program": "dft"}, "notes": ["The remaining notes are on the crystal's structure and ground state.", "r²SCAN leaves the 4f electron of trivalent Ce at the Fermi level, which can make an insulator a metal. A partly filled 4f shell has several states in r²SCAN, and a calculation can end in one that is up to 0.1 eV per atom above the lowest.", "r²SCAN can give a metal moments that are too large, or that the real one lacks, and can choose the wrong order."], "structure": {"cell": {"a": 4.204, "c": 9.755}, "sites": [["Ce", "2a", 0, 0, 0], ["Os", "4d", 0, 0.5, 0.25], ["Si", "4e", 0, 0, 0.367]], "relaxed_in": "r²SCAN", "starting_structure": "a calculated one from the Materials Project"}, "ground_state": {"method": "r²SCAN", "program": "dft", "energy_above_hull_meV_per_atom": 0, "magnetic_order": "ferromagnetic"}, "notes_on_the_results": {"notes": ["The anisotropy is not settled, since the spins' response to spin–orbit coupling could not be solved."]}, "run_times": {"this_calculation": ["r²SCAN single point with force-theorem magnetic anisotropy, stopped by an error (5 atoms, 512 k-points, spin-polarised): 26 s on 16 vCPUs (AMD EPYC)."]}}